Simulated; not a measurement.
{"material": "amorphous SiO₂/largely crystalline HfO₂ with an oxide layer of 75% Lu and 25% Gd", "family": "dipole layers between amorphous silica and largely crystalline hafnia", "design": {"dopant": "Lu", "codopant": "Gd", "share": 25}, "added_cations_1e14_per_cm2": {"Gd": 1.81, "Lu": 5.44}, "method": "Learned potentials made this structure. NEP89 quenched the two films, and PET-MAD relaxed them, and then, with every mass set to 25 u, melted the middle of the stack at 5000 K, held it at 3200 K for 4.5 ps, cooled it to 1400 K in 9 ps and then to 100 K, and relaxed it. r²SCAN in VASP at 420 eV (PAW, Γ point, dipole correction) then relaxed it for up to 12 steps, towards 0.12 eV/Å. Atoms tagged 0 stayed where the potentials put them, and those tagged 2 moved as one body. A threshold shift is the vacuum step of a blank, which is the same stack with a layer of HfO₂, less this stack's. The learned potential is poor for open 4f shells, so it melted Y in place of Gd, and only the DFT relaxation tells the two apart. There Gd is trivalent, with its 4f electrons held in the core, so their levels are left out of the gap. Our DFT code has no PAW file of Eu, Gd or Yb with 4f in the core, so VASP calculated these cells. The undoped ones are our DFT code's.", "check_against_measurements": "This method missed its check: for six elements, differences between mean shifts were 0.32 V off, where 0.25 was allowed and predicting no change gives 0.44. That supports a large change's direction, and not its size. The other quantities are unchecked. Measured with Gd alone, in other stacks: about −0.35 V from a cap of unknown dose, though +0.11 V without the gate's silicon overlayer (Caraveo-Frescas et al., Applied Physics Letters, 2012). No measured shift was compared for Lu.", "limits": "There is no silicon channel, gate metal or fixed charge, and the layer was put at the interface by hand. The potentials have no explicit long-range electrostatics. PET-MAD's energies favour large dipoles more than r²SCAN's do, so it probably exaggerates differences between layers. The slab's free faces can set its gap. The melt's height is fixed by an assumed volume for each oxide, which the added thickness mostly repeats.", "note": "This is one small glass. Its step scatters from glass to glass by 0.6 to 1.2 V, depending on the layer, so only the mean of many is a prediction. A state's shares are of its weight inside VASP's PAW spheres, and another division would give other shares.", "zero_of_the_shifts": "The blank only adds HfO₂ to HfO₂, which should shift nothing, yet its vacuum step lies 0.26 ± 0.05 V from that of the stack with no layer, for an unknown cause. So the zero of these shifts is unsure by about that much, and those from the blank were mostly more negative than the measured ones.", "threshold_shift_of_all_cells_V": {"mean": -0.373, "standard_error": 0.072, "cells": 128, "mean_from_the_stack_with_no_layer": -0.108}, "r2SCAN": {"vacuum_step_hafnia_less_silica_eV": -2.188, "slab_gap_eV": 3.503, "highest_filled_state_shares": {"Si": 0.0, "O": 0.84, "Hf": 0.01, "Lu": 0.15, "Gd": 0.0}, "lowest_empty_state_shares": {"Si": 0.0, "O": 0.13, "Hf": 0.86, "Lu": 0.0, "Gd": 0.0}, "threshold_shift_V": 0.404, "largest_force_left_eV_per_angstrom": 1.661, "dopants": {"Gd": {"effective_coordination_number": 6.17, "oxygen_bond_angstrom": 2.313, "share_of_its_oxygens_on_Si": 0.0, "share_of_its_oxygens_on_Hf": 1.0}, "Lu": {"effective_coordination_number": 4.76, "oxygen_bond_angstrom": 2.175, "share_of_its_oxygens_on_Si": 0.58, "share_of_its_oxygens_on_Hf": 0.54}}, "Si_O_Si_bridges": 39, "oxygens_on_one_Si": 18, "O_O_bonds": 0}, "structure_from_the_learned_potentials": {"cell_angstrom": [10.5, 10.5, 29.0], "elements": "Si Si Si O O Si O Si O O O O O Si O Si O Si O O O Si O O Si O O O O O Si Si Si O Si Si O Si O O O O Si O Si O O O O O Si Si O O O Si Si O O O Si O O Si O O O O O O O O O O Hf O Hf Hf Hf O O Hf O O O O O O Hf Hf O Hf Hf O O Hf Hf O O Hf Hf Hf O O O Hf O Hf O Hf Hf O O O O O Hf O O Hf O O O O O O O O O O Hf O O O O O Hf O O Hf O O O Hf Lu O O Lu O O O Lu Lu Gd Lu Lu Gd O O O O O O O", "tags": "01111111100001010101110111110010001100111110011111000000000100001001011121112222112112211221212212122121211122121112112211112121121122212122222111111111111111111111", "positions_angstrom": [[6.223, 4.49, 6.501], [6.119, 3.816, 9.639], [8.466, 2.442, 10.762], [2.554, 2.199, 11.487], [9.049, 4.148, 14.431], [0.439, 5.299, 11.437], [0.582, 4.99, 9.799], [9.532, 0.632, 12.802], [1.538, 9.087, 12.27], [4.187, 0.811, 5.851], [7.568, 8.087, 5.952], [6.368, 3.982, 8.029], [7.666, 4.291, 5.753], [5.433, 8.774, 11.448], [9.73, 7.758, 7.434], [4.177, 2.278, 11.26], [4.166, 2.169, 8.045], [6.095, 1.575, 16.3], [9.373, 4.705, 7.688], [9.426, 5.572, 12.012], [4.055, 8.475, 10.694], [2.331, 2.247, 15.554], [4.89, 8.663, 6.306], [6.213, 7.401, 11.864], [8.509, 4.61, 12.965], [6.494, 5.14, 10.509], [0.523, 1.386, 12.968], [6.531, 9.508, 10.486], [3.679, 10.112, 8.144], [10.27, 10.38, 7.161], [6.939, 9.441, 8.949], [9.988, 9.17, 8.175], [6.169, 7.696, 6.761], [6.127, 0.39, 8.326], [6.005, 5.817, 11.938], [1.553, 2.597, 12.678], [9.416, 6.224, 5.404], [9.2, 7.764, 5.899], [9.538, 3.023, 9.734], [0.838, 3.95, 12.246], [5.336, 9.743, 12.751], [1.339, 6.532, 11.979], [1.323, 7.745, 13.134], [8.571, 9.499, 8.852], [10.389, 3.931, 8.7], [7.029, 5.276, 13.157], [8.987, 1.019, 11.3], [7.022, 2.512, 10.042], [2.633, 7.736, 14.228], [7.704, 1.663, 16.463], [9.216, 4.729, 6.058], [3.746, 9.859, 6.524], [6.428, 7.874, 8.385], [5.076, 3.48, 5.896], [2.205, 9.547, 5.984], [0.645, 10.102, 5.828], [0.906, 2.618, 6.158], [0.977, 9.071, 8.795], [0.717, 1.18, 5.356], [4.631, 3.41, 10.182], [3.995, 2.358, 6.425], [5.842, 6.102, 6.463], [2.51, 2.918, 6.032], [4.596, 0.791, 8.807], [4.23, 0.837, 10.376], [0.59, 2.769, 7.778], [10.373, 3.712, 5.482], [0.026, 7.491, 14.115], [10.183, 8.895, 5.133], [3.922, 8.566, 16.819], [6.51, 3.559, 17.961], [4.572, 5.353, 12.461], [9.806, 4.612, 22.045], [5.818, 0.954, 17.848], [8.047, 4.92, 18.27], [5.312, 2.939, 15.859], [1.057, 0.477, 22.338], [6.306, 8.385, 23.435], [2.802, 3.138, 23.437], [6.306, 9.859, 22.046], [6.004, 5.974, 18.103], [0.982, 4.346, 17.436], [6.305, 1.886, 21.852], [1.348, 3.158, 19.051], [1.375, 8.242, 19.576], [4.554, 1.842, 23.81], [1.056, 1.847, 23.81], [2.882, 0.456, 18.242], [6.349, 2.244, 19.635], [9.805, 3.14, 23.438], [2.807, 9.862, 22.052], [10.074, 7.2, 19.722], [6.302, 3.137, 23.437], [2.892, 0.779, 15.391], [1.056, 7.095, 23.811], [9.809, 8.389, 23.439], [4.542, 9.832, 18.392], [2.806, 1.889, 21.852], [6.421, 8.693, 18.3], [4.555, 0.475, 22.337], [4.553, 5.723, 22.331], [9.928, 7.227, 15.972], [6.309, 7.135, 21.848], [4.354, 5.603, 15.807], [8.051, 1.842, 23.808], [2.799, 1.852, 19.716], [2.883, 3.351, 16.665], [4.652, 4.314, 17.468], [8.056, 7.092, 23.804], [1.055, 5.728, 22.334], [6.044, 7.192, 19.73], [1.052, 4.289, 23.864], [4.58, 5.887, 20.271], [1.046, 8.182, 16.704], [1.069, 0.728, 20.204], [4.554, 4.283, 23.858], [9.27, 2.55, 15.583], [2.807, 5.736, 17.999], [9.812, 1.891, 21.854], [2.806, 8.387, 23.437], [8.196, 6.074, 16.5], [8.026, 3.497, 19.866], [10.14, 5.914, 18.181], [4.642, 0.694, 20.176], [8.054, 4.284, 23.86], [8.022, 6.325, 19.93], [9.808, 9.862, 22.05], [4.275, 8.343, 19.694], [4.328, 3.155, 19.189], [6.305, 4.609, 22.045], [2.77, 6.82, 19.769], [9.418, 8.762, 18.734], [4.557, 7.09, 23.804], [2.804, 7.138, 21.85], [9.816, 7.141, 21.851], [8.344, 8.739, 15.99], [8.054, 5.724, 22.333], [1.098, 5.82, 20.309], [2.802, 4.611, 22.049], [8.055, 0.473, 22.337], [4.558, 9.532, 23.862], [8.054, 9.534, 23.863], [1.058, 9.537, 23.867], [2.728, 6.944, 16.123], [2.304, 9.454, 10.369], [8.728, 1.268, 14.108], [0.754, 2.543, 15.926], [4.145, 9.582, 14.552], [9.15, 9.605, 12.991], [4.909, 2.418, 12.656], [1.08, 5.697, 15.908], [7.337, 9.638, 14.12], [4.562, 4.016, 14.003], [9.81, 2.15, 19.556], [8.094, 10.191, 17.877], [6.507, 7.385, 16.427], [0.92, 9.874, 18.188], [2.474, 2.999, 14.031], [7.825, 0.807, 19.865], [5.826, 0.344, 15.301], [8.306, 3.268, 12.124], [9.486, 3.619, 17.449], [9.882, 0.822, 17.783], [5.834, 8.228, 14.733]]}, "structure_after_r2SCAN": {"cell_angstrom": [10.5, 10.5, 29.0], "elements": "Si Si Si O O Si O Si O O O O O Si O Si O Si O O O Si O O Si O O O O O Si Si Si O Si Si O Si O O O O Si O Si O O O O O Si Si O O O Si Si O O O Si O O Si O O O O O O O O O O Hf O Hf Hf Hf O O Hf O O O O O O Hf Hf O Hf Hf O O Hf Hf O O Hf Hf Hf O O O Hf O Hf O Hf Hf O O O O O Hf O O Hf O O O O O O O O O O Hf O O O O O Hf O O Hf O O O Hf Lu O O Lu O O O Lu Lu Gd Lu Lu Gd O O O O O O O", "tags": "01111111100001010101110111110010001100111110011111000000000100001001011121112222112112211221212212122121211122121112112211112121121122212122222111111111111111111111", "positions_angstrom": [[6.223, 4.49, 6.501], [6.036, 3.741, 9.599], [8.425, 2.313, 10.648], [2.414, 1.965, 11.424], [8.856, 3.884, 14.367], [0.296, 5.181, 11.375], [0.527, 4.984, 9.757], [9.389, 0.419, 12.663], [1.324, 8.977, 12.174], [4.187, 0.811, 5.851], [7.568, 8.087, 5.952], [6.368, 3.982, 8.029], [7.666, 4.291, 5.753], [5.25, 8.7, 11.288], [9.73, 7.758, 7.434], [4.052, 2.13, 11.236], [4.166, 2.169, 8.045], [5.776, 1.373, 16.063], [9.373, 4.705, 7.688], [9.273, 5.448, 11.932], [3.907, 8.387, 10.473], [2.103, 2.097, 15.346], [4.89, 8.663, 6.306], [5.985, 7.331, 11.804], [8.394, 4.432, 12.906], [6.374, 5.076, 10.455], [0.387, 1.199, 12.901], [6.443, 9.441, 10.456], [3.679, 10.112, 8.144], [10.27, 10.38, 7.161], [6.939, 9.446, 8.935], [9.988, 9.17, 8.175], [6.169, 7.696, 6.761], [6.127, 0.39, 8.326], [5.873, 5.724, 11.871], [1.37, 2.449, 12.555], [9.416, 6.224, 5.404], [9.2, 7.764, 5.899], [9.519, 2.975, 9.695], [0.613, 3.743, 12.044], [5.142, 9.656, 12.608], [1.205, 6.372, 11.966], [1.052, 7.625, 13.012], [8.571, 9.499, 8.852], [10.389, 3.931, 8.7], [6.91, 5.149, 13.037], [8.975, 0.893, 11.152], [6.973, 2.465, 9.975], [2.359, 7.612, 14.087], [7.357, 1.483, 16.268], [9.216, 4.729, 6.058], [3.746, 9.859, 6.524], [6.428, 7.874, 8.385], [5.076, 3.48, 5.896], [2.205, 9.547, 5.984], [0.645, 10.102, 5.828], [0.906, 2.618, 6.158], [0.977, 9.071, 8.795], [0.717, 1.18, 5.356], [4.584, 3.26, 10.204], [3.995, 2.358, 6.425], [5.842, 6.102, 6.463], [2.51, 2.918, 6.032], [4.596, 0.791, 8.807], [4.153, 0.715, 10.352], [0.59, 2.769, 7.778], [10.373, 3.712, 5.482], [-0.251, 7.342, 13.969], [10.183, 8.895, 5.133], [3.487, 8.46, 16.583], [6.183, 3.393, 17.691], [4.447, 5.228, 12.389], [9.454, 4.462, 21.728], [5.391, 0.782, 17.594], [7.712, 4.732, 18.001], [4.946, 2.719, 15.687], [0.705, 0.327, 22.021], [5.954, 8.235, 23.118], [2.45, 2.988, 23.12], [5.954, 9.709, 21.728], [5.665, 5.789, 17.853], [0.676, 4.188, 17.186], [5.953, 1.736, 21.535], [0.998, 3.017, 18.798], [1.034, 8.126, 19.298], [4.202, 1.692, 23.493], [0.703, 1.697, 23.493], [2.54, 0.46, 17.9], [5.992, 2.075, 19.353], [9.453, 2.99, 23.12], [2.455, 9.712, 21.734], [9.738, 7.099, 19.411], [5.95, 2.987, 23.12], [2.643, 0.63, 15.053], [0.703, 6.945, 23.494], [9.456, 8.239, 23.122], [4.121, 9.672, 18.155], [2.454, 1.739, 21.535], [6.029, 8.559, 18.013], [4.203, 0.325, 22.02], [4.201, 5.573, 22.013], [9.594, 6.96, 15.781], [5.956, 6.985, 21.531], [4.019, 5.401, 15.577], [7.699, 1.692, 23.491], [2.44, 1.799, 19.456], [2.572, 3.164, 16.542], [4.323, 4.149, 17.281], [7.704, 6.942, 23.487], [0.702, 5.578, 22.017], [5.702, 7.07, 19.463], [0.699, 4.139, 23.546], [4.222, 5.762, 19.973], [0.738, 7.946, 16.486], [0.734, 0.594, 19.893], [4.202, 4.133, 23.541], [9.043, 2.188, 15.503], [2.477, 5.574, 17.762], [9.459, 1.741, 21.536], [2.454, 8.237, 23.12], [7.835, 5.806, 16.23], [7.621, 3.321, 19.62], [9.796, 5.851, 17.81], [4.227, 0.512, 19.901], [7.702, 4.134, 23.542], [7.692, 6.176, 19.606], [9.456, 9.712, 21.733], [3.944, 8.206, 19.472], [4.033, 2.997, 18.969], [5.952, 4.459, 21.728], [2.423, 6.73, 19.489], [9.1, 8.749, 18.557], [4.205, 6.94, 23.487], [2.452, 6.988, 21.533], [9.464, 6.991, 21.534], [8.035, 8.491, 15.8], [7.702, 5.574, 22.016], [0.722, 5.698, 19.978], [2.45, 4.461, 21.731], [7.703, 0.323, 22.02], [4.205, 9.382, 23.545], [7.702, 9.384, 23.546], [0.706, 9.387, 23.55], [2.407, 6.753, 15.931], [2.206, 9.549, 10.397], [8.523, 1.016, 13.951], [0.526, 2.251, 15.782], [3.907, 9.386, 14.337], [8.938, 9.409, 12.804], [4.743, 2.253, 12.652], [0.811, 5.489, 15.655], [7.141, 9.415, 13.932], [4.405, 3.87, 13.884], [9.442, 2.058, 19.215], [7.752, 9.938, 17.564], [6.214, 7.144, 16.202], [0.712, 9.73, 17.81], [2.246, 2.964, 13.901], [7.463, 0.602, 19.499], [5.564, 0.075, 15.124], [8.281, 3.123, 12.004], [9.207, 3.423, 17.271], [9.512, 0.638, 17.296], [5.522, 8.049, 14.546]]}, "run_times": ["melt and quench of 2 cells with the learned potential PET-MAD, 64 runs (164 atoms): 4,223 to 5,994 s each on 4 vCPUs (AMD EPYC).", "r²SCAN relaxation in VASP, 128 runs (164 atoms): 2,207 to 19,687 s each on 16 vCPUs (AMD EPYC, Intel Xeon).", "HSE06 single point in VASP, 4 runs (164 atoms): 1,446 to 2,193 s each on 16 vCPUs (AMD EPYC)."]}